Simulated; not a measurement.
{"formula": "Ni3InAs", "space_group": "Pbcm", "property": "relaxed structure and formation energy", "method": {"name": "r²SCAN", "program": "dft", "known_error": "On compounds other than oxides and halides in our tests, it missed measured formation enthalpies by 0.06 eV per atom and volumes by 1.6% on average. Its competing phases and elements may have used any of our builds. Put on one zero, their energies agreed within 0.13 meV per atom in nine of ten, but about one magnetic run in fifty ended in another state."}, "notes": ["A learned potential took the relaxation's first steps, and DFT finished it. No distortion of lower symmetry was looked for, except any that an order of spins or orbitals brings, so the crystal may be unstable against one.", "The hull is built from a list of measured and predicted phases of these elements, in the same method. Most of those were relaxed by a learned potential and then loosely by DFT, which in a few left the potential's cell as it was.", "In our tests the cohesive energies of 22 transition metals missed by 0.4 eV per atom on average, and a compound carries its elements' errors in proportion.", "The states at the Fermi level are averaged over about 0.1 eV.", "A label such as Ni1 counts that element's sites, in the structure's order."], "values": {"formation_energy_eV_per_atom": -0.215, "energy_above_hull_meV_per_atom": 24, "cohesive_energy_eV_per_atom": 4.06, "band_gap_eV": 0.0, "states_at_fermi_level_per_eV_per_atom": 0.49, "unenhanced_sommerfeld_coefficient_mJ_per_K2_per_mol_of_atoms": 1.15, "density_g_per_cm3": 8.88, "volume_Å3_per_atom": 13.68, "magnetic_order": "none", "dimensions_of_bonding": 3, "is_polar": false, "nearest_neighbours_Å": {"Ni–As": 2.34, "Ni–In": 2.63}, "neighbours": {"Ni1": "2 As at 2.38 Å, 6 Ni (2 at 2.52, 2 at 2.55 and 2 at 2.60 Å) and 2 In at 2.71 Å [2 more As at 2.99 Å]", "Ni2": "2 As at 2.39 Å, 4 Ni (2 at 2.52 and 2 at 2.58 Å) and 4 In (2 at 2.63 and 2 at 2.68 Å)", "Ni3": "4 As (1 at 2.34, 1 at 2.38 and 2 at 2.55 Å), 6 Ni (2 at 2.55, 2 at 2.58 and 2 at 2.60 Å) and 1 In at 2.74 Å", "In": "7 Ni at 2.63 to 2.74 Å and 4 In (2 at 3.18 and 2 at 3.29 Å)", "As": "8 Ni at 2.34 to 2.55 Å"}, "lowest_mixture_of_other_formulas": [{"formula": "Ni12As5", "space_group": "I4/m", "share_of_atoms": 0.415, "formation_energy_eV_per_atom": -0.224, "structure_is_by_analogy": true}, {"formula": "NiIn", "space_group": "P6/mmm", "share_of_atoms": 0.4, "formation_energy_eV_per_atom": -0.222, "structure_is_from": "the Materials Project"}, {"formula": "Ni11As8", "space_group": "P4_12_12", "share_of_atoms": 0.185, "formation_energy_eV_per_atom": -0.309, "structure_is_from": "the Materials Project"}], "energy_above_that_mixture_meV_per_atom": 24}, "structure": {"cell": {"a": 8.269, "b": 6.571, "c": 5.036}, "sites": [["Ni", "4c", 0.1364, 0.25, 0], ["Ni", "4c", 0.655, 0.25, 0], ["Ni", "4d", 0.1062, 0.586, 0.25], ["In", "4d", 0.4013, 0.3975, 0.25], ["As", "4d", 0.153, 0.9435, 0.25]], "relaxed_in": "r²SCAN", "before_relaxation": {"source": "a calculated one from the Materials Cloud three-dimensional crystals database, as copied in the data set Massive Atomic Diversity", "space_group": "Pbcm", "cell": {"a": 8.218, "b": 6.581, "c": 5.014}, "sites": [["Ni", "4c", 0.1327, 0.25, 0], ["Ni", "4c", 0.6535, 0.25, 0], ["Ni", "4d", 0.1073, 0.585, 0.25], ["In", "4d", 0.4, 0.3971, 0.25], ["As", "4d", 0.154, 0.9431, 0.25]]}}, "notes_on_the_results": {"notes": ["Through its 2 As, Ni1 shares corners with 14 Ni (Ni–As–Ni 62 to 146°). Through its 2 As, Ni2 shares edges with 2 Ni, and corners with 10 Ni (Ni–As–Ni 63 to 145°). Through its 4 As, Ni3 shares edges with 6 Ni, and corners with 16 Ni (Ni–As–Ni 62 to 160°). That count leaves out In.", "The formation energy is relative to ferromagnetic fcc Ni, tetragonal In and black As (not its usual form).", "Another structure of this formula, one from OQMD in space group P2_1/m, lies 6 meV per atom below the crystal. That structure has a formation energy of −0.221 eV per atom and 13.8 Å³ per atom, and is listed with 20 atoms in its primitive cell. On its own mesh of k-points, that structure's gap is zero in r²SCAN.", "No lower state came from starting with parallel or opposed spins."]}, "run_times": {"relaxation_and_ground_state": ["r²SCAN single point, 9 runs (20 atoms): from 25 s (120 k-points, light settings) to 2.4 min (120 k-points, spin-polarised, light settings) on 4 vCPUs, summing to 9.5 min.", "r²SCAN single point, 3 runs (20 atoms): from 13 s (320 k-points) to 19 s (120 k-points, spin-polarised, light settings) on 16 vCPUs (AMD EPYC), summing to 48 s.", "r²SCAN single point (40 atoms, 72 k-points, spin-polarised, light settings): 4 s on one H100 GPU.", "r²SCAN relaxation (20 atoms, 144 k-points, 5 steps): 64 s on 4 vCPUs (Intel Xeon 6975P-C).", "r²SCAN single point with band energies (20 atoms, 160 k-points, bands at 170 k-points): 4 s on one H100 GPU.", "Together these used 55 vCPU-minutes and 8 s of an H100."]}}